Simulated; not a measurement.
{"formula": "YScMgAg", "space_group": "F-43m", "property": "orbital make-up of the electronic states", "method": {"name": "r²SCAN, with Löwdin's projections of the states", "program": "our DFT code", "known_error": "In our tests on 61 crystals, our DFT code and VASP agreed within 0.05 eV on a centre and 1 point on a share nine times in ten, but another choice of orbitals often changes a share by 10 to 60% of itself, and typically moves a centre by 0.1 eV, or by 0.3 for an early metal's d and 0.7 for a metal's p."}, "notes": ["Our DFT code projects the states on free atoms' orbitals, made orthogonal by Löwdin's method, and our own script averages over energy, so counts and shares are approximate.", "A shell's centre is the mean energy of the middle 80% of its filled states, over all its element's atoms, and its marks are the means around their 10% and 90% points. Its count includes its share of the bonds, so a formally empty shell has one too.", "Energies are from the Fermi level, and states are counted down to −12 eV, or −17 for Y 4d and Sc 3d. A shell may have gaps between its marks, so its centre is a mean and needn't be a level. Weight in a distant band can pull a mark far out, and the centre too.", "Densities of states are of both spins, and are converged to about 5%, except beside narrow peaks and in dips. Those at the Fermi level are averaged over about 0.1 eV, so beside a steep edge they take in its tail.", "The rest of the states lies in shells that aren't named, such as most elements' outer s, or in no orbital, as between the atoms. Most metals' empty p shells aren't projected on, so their neighbours' counts and shares take in part of that weight.", "The d shells of Y and Sc are wide enough to take in part of the neighbours' states, so their weight in the filled states and at the Fermi level can be too high."], "values": {"filled_shells": {"Y 4d": {"electrons_per_atom": 2.5, "centre_eV": -1.49, "lower_mark_eV": -4.2, "upper_mark_eV": -0.2}, "Sc 3d": {"electrons_per_atom": 1.8, "centre_eV": -1.21, "lower_mark_eV": -3.7, "upper_mark_eV": -0.2}, "Ag 4d": {"electrons_per_atom": 9.7, "centre_eV": -4.97, "lower_mark_eV": -5.1, "upper_mark_eV": -4.7}}, "states_at_the_fermi_level_per_eV_per_atom": 0.9, "mean_states_per_eV_per_atom_in_ranges_from_the_fermi_level": {"−1.5 to 0 eV": 0.71, "−0.3 to 0 eV": 0.8, "0 to 0.3 eV": 1.16, "0 to 1.5 eV": 1.11}, "shares_at_the_fermi_level_percent": {"Sc 3d": 36, "Y 4d": 33, "Ag 4d": 3, "the rest": 28}, "states_at_the_fermi_level_per_eV_per_atom_of_its_element": {"Y 4d": 1.2, "Sc 3d": 1.29, "Ag 4d": 0.097}}, "structure": {"cell": {"a": 7.216}, "sites": [["Y", "4a", 0, 0, 0], ["Sc", "4b", 0.5, 0.5, 0.5], ["Mg", "4c", 0.25, 0.25, 0.25], ["Ag", "4d", 0.75, 0.75, 0.75]], "relaxed_in": "r²SCAN", "starting_structure": "a calculated one from the Alexandria database"}, "ground_state": {"method": "r²SCAN", "program": "our DFT code", "energy_above_hull_meV_per_atom": 92, "magnetic_order": "none"}, "notes_on_the_results": {"notes": ["Within 1.5 eV of the Fermi level the density of states, per eV and atom and averaged over about 0.1 eV, is highest (1.66) at +0.30 eV. It stays above half of that from −0.13 to +0.58 eV. Within 1.5 eV of the Fermi level it is lowest (0.32) at the lower end of that range."]}, "run_times": {"this_property": ["Our DFT code, r²SCAN single point with density of states (4 atoms, 9×9×9 k-mesh, 16×16×16 k-mesh for the density of states): 32 s on 4 vCPUs (Intel Xeon)."]}}